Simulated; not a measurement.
{"formula": "Ba2V2Te2O11", "space_group": "P2_1/m", "property": "relaxed structure and ground state", "method": {"name": "PBEsol", "program": "dft", "in_general": "The crystal is relaxed with density functional theory in a plane-wave PAW code, using PBEsol, a GGA functional, with spin. DFT starts from a learned potential's guess (PET-MAD or PET-OMat) where that lies near the starting structure, and from the starting structure too where the guess goes far. A few collinear magnetic orders are tried wherever a moment survives, and the relaxation keeps the starting symmetry unless such an order lowers it. All this is at 0 K, for perfectly ordered crystals, without zero-point energy, spin–orbit coupling, a Hubbard U or long-range dispersion forces."}, "values": {"volume_Å3_per_atom": 15.93, "density_g_per_cm3": 4.95, "formation_energy_eV_per_atom": -2.224, "band_gap_eV": 3.19, "least_direct_gap_eV": 3.22, "magnetic_order": "none"}, "structure": {"cell": {"a": 7.455, "b": 7.644, "c": 9.526, "beta": 93.63}, "sites": [["Ba", "2e", 0.128, 0.25, 0.3571], ["Ba", "2e", 0.8641, 0.25, 0.9244], ["V", "2e", 0.3914, 0.25, 0.0797], ["V", "2e", 0.6813, 0.25, 0.5132], ["Te", "4f", 0.2915, 0.0338, 0.7401], ["O", "2e", 0.1967, 0.25, 0.6463], ["O", "2e", 0.3447, 0.25, 0.8929], ["O", "2e", 0.4824, 0.25, 0.4277], ["O", "2e", 0.6204, 0.25, 0.1238], ["O", "2e", 0.6647, 0.25, 0.6851], ["O", "4f", 0.0796, 0.5188, 0.8226], ["O", "4f", 0.1952, 0.5673, 0.5481], ["O", "4f", 0.2981, 0.0738, 0.1473]], "relaxed_in": "PBEsol", "starting_structure": "a measured one from the Crystallography Open Database", "before_relaxation": {"space_group": "P2_1/m", "cell": {"a": 7.508, "b": 7.669, "c": 9.571, "beta": 93.57}, "sites": [["Ba", "2e", 0.128, 0.25, 0.3601], ["Ba", "2e", 0.8707, 0.25, 0.9299], ["V", "2e", 0.3898, 0.25, 0.077], ["V", "2e", 0.6846, 0.25, 0.5144], ["Te", "4f", 0.2884, 0.0362, 0.739], ["O", "2e", 0.1929, 0.25, 0.6481], ["O", "2e", 0.3382, 0.25, 0.8904], ["O", "2e", 0.4839, 0.25, 0.437], ["O", "2e", 0.6163, 0.25, 0.1204], ["O", "2e", 0.6766, 0.25, 0.6842], ["O", "4f", 0.0812, 0.5203, 0.8214], ["O", "4f", 0.1947, 0.5665, 0.5503], ["O", "4f", 0.2966, 0.0747, 0.1442]]}}, "measured": ["Measured at an unlisted temperature: a = 7.508 Å, b = 7.669 Å, c = 9.571 Å and β = 93.57° (Zhang et al., Inorganic Chemistry, 2010; COD 4317374). The relaxed volume is 1.5% smaller. In the measured cell, the relaxed fractional coordinates put every atom within 0.09 Å of its measured place."], "notes_on_the_results": {"notes": ["Relaxed Ba₂V₂Te₂O₁₁: space group P2_1/m, 34 atoms in the primitive cell, 15.93 Å³ per atom, 4.95 g/cm³", "Neighbours: Ba1 has 10 O at 2.68 to 3.05 Å. Ba2 has 8 O at 2.64 to 3.00 Å [1 more O at 3.61 Å]. V1 and V2 have 4 O at 1.65 to 1.79 Å [VO₄ tetrahedron, angles 102 to 113°]. Te has 4 O at 1.85 to 2.22 Å. O1 has 2 Te at 1.99 Å (113° apart) and 1 Ba at 2.77 Å. O2 has 1 V at 1.79 Å and 2 Te at 2.22 Å. O3, O4 and O5 have 1 V at 1.65 to 1.73 Å and 1 Ba at 2.64 to 2.71 Å. O6 has 1 Te at 1.85 Å and 3 Ba (1 at 2.82, 1 at 2.85 and 1 at 3.00 Å). O7 has 1 V at 1.79 Å, 1 Te at 2.07 Å (V–O–Te 115°) and 2 Ba at 2.97 and 3.05 Å. O8 has 1 V at 1.66 Å and 2 Ba at 2.78 and 2.82 Å. The shortest Ba–V distance is 3.39 Å.", "Formation energy: −2.224 eV per atom, from bcc Ba (space group Im-3m), bcc V (space group Im-3m), trigonal Te (space group P3_121) and O₂ molecules.", "Magnetism: no moments survive from a start with parallel spins.", "Band gap (PBEsol): 3.19 eV, indirect, from the zone-boundary point k = (0.5, 0, 0) to the zone-boundary point k = (0.5, 0, −0.5). The least direct gap is 3.22 eV, at a point near k = (0.42, 0, −0.32). Here k is in the reciprocal axes of the conventional cell."]}, "run_times": {"this_calculation": ["The learned potential PET-OMat, first guess at the structure, which DFT may not use (34 atoms): 14 s on 4 vCPUs (Intel Xeon).", "PBEsol single point, 2 runs (34 atoms): 8 s (3×3×3 k-mesh, spin-polarised) and 10 s (72 k-points) on 16 vCPUs (AMD EPYC).", "PBEsol relaxation (34 atoms, 3×3×3 k-mesh, 10 steps): 12 s on 16 vCPUs (AMD EPYC).", "PBEsol single point with band energies, 3 runs (34 atoms, 3×3×3 k-mesh): from 6 s (bands at 10 k-points) to 23 s (bands at 60 k-points) on 16 vCPUs, summing to 46 s.", "Together these used 21 vCPU-minutes."]}}